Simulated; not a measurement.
{"molecule": "GeMe2(NH2)", "what": "The cross section and rate for the ionisation of amidodimethylgermanium by electrons, with its polarisability, in the gas", "formula": "C2H8GeN", "ligands": {"Me": "methyl", "NH2": "amido"}, "about": "Each species is calculated as one molecule in vacuum, in its lowest form found. Molecules are chosen to fill series, and some have never been made.", "series": ["The ions of MMe2(NH2), in the gas", "The ions of Ge(NH2)X2, in the gas", "The ions of GeMe2X, in the gas", "The ions of GeMeₙ(NH2), in the gas", "The ions of GeMe₃₋ₙ(NH2)ₙ, in the gas", "The ions of GeMe2(NH2)ₙ, in the gas"], "method": {"structure": "The lowest form found of the neutral, a doublet, from starts that the learned potential OrbMol-v2 proposed. It was relaxed in ωB97X-D3(BJ), in PySCF.", "cross_section": "The binary-encounter-Bethe (BEB) model of Kim and Rudd (Phys. Rev. A 50, 3954), a formula with no fitted constant, on the binding and kinetic energies of Hartree–Fock orbitals from PySCF 2.15.1. Those are in def2-TZVP. The level with the largest share (96%) of the orbital that ωB97X-D3(BJ)'s ion lacks is moved to ωB97M-V's vertical ionisation energy, as is any that lies above that, and the others keep Hartree–Fock's energies, which are often too deep. The rates depend strongly on those levels, so they're rougher than the peak. It's the total over all the ions that a collision gives, but leaves out excitation followed by autoionisation. Orbitals of like energies are listed together. Atoms beyond Ne have that basis uncontracted, and SBKJC core potentials, after Huo and Kim (Chem. Phys. Lett. 319, 576). Ionisation from those cores is left out.", "on_G₀W₀'s_levels": "The same sum, on ωB97X-D3(BJ)'s orbitals in that basis, with their binding energies from PySCF's G₀W₀ (density-fitted, by analytic continuation), and with no level moved. Each estimates a band of the photoelectron spectrum, without spin–orbit coupling, though beyond about 20 eV a real band often breaks up into satellites. Levels that DFT puts deeper than 40 eV only keep DFT's energies, and are marked so. A level's make-up is Löwdin's, in the free atoms' orbitals. Each spin has levels of its own, which only roughly stand for the ion's multiplets.", "dipole_and_polarisability": "ωB97M-V without its VV10 term, in PySCF, with all electrons in x2c-TZVPPall and diffuse functions. The polarisability is the electronic part alone, from the dipole in small static fields."}, "checks_against_measurements": ["On 13 measured peak cross sections of main-group molecules (etchants, CO2 and halides of Si, Ga, Ge and Sn), BEB on Hartree–Fock's levels is off by a mean of 1.54 Å² (20.6%), and it misses the limits that were set beforehand (20% in values, 50% in their differences, and 85% of those with the right sign). Its mean signed error is -9.8%, and its largest is 3.71 Å². Its differences between related molecules are 38% off, and 10 of the 11 that are clearly not zero have the right sign. On those 13, BEB on G₀W₀'s levels is off by 22.7%, and misses the limits too. On 7 more (alcohols, oxides of nitrogen and C2H2), which are too few to judge, the two are off by 12.5% and 20.6%, or 16.1% and 19.5% with a rough value for SiMe4.", "The rates, and the cross sections away from the peak, aren't checked.", "On 240 measured photoelectron bands up to 20 eV, of 50 small closed-shell molecules with no metal (matched in order), G₀W₀ is off by a mean of 0.24 eV (1.6%) and at most 1.0 eV, which passes the limit of 3% that was set beforehand. On 58 measured first bands of closed shells, many with heavy atoms, G₀W₀ is off by a mean of 0.15 eV (1.3%) and at most 0.5 eV, which passes the limit of 3% that was set beforehand. Radicals' aren't checked.", "On 16 measured polarisabilities (of hydrides, halides, three metallocenes and OsO4), ωB97M-V is off by a mean of 0.31 Å³ (3.6%), which passes the limit of 6% that was set beforehand, as do its trends. It had no case like this one, so this counts as unchecked."], "vertical_ionisation_energy_eV": {"ωB97M-V": 7.01, "PBE0-D3(BJ)": 7.01, "r²SCAN-D4": 7.01, "B2GP-PLYP-D3(BJ)": 6.96, "CCSD(T)": 6.99}, "Hartree–Fock_orbitals_[binding_eV,kinetic_eV,electrons]": [[7.9, 23.0, 1, "moved to the ionisation energy"], [10.6, 36.1, 1], [10.9, 26.4, 1], [11.5, 27.1, 1], [11.8, 36.6, 1], [12.7, 33.2, 1], [13.1, 34.3, 1], [14.8, 26.2, 4], [15.2, 24.5, 3], [15.4, 24.0, 1], [17.2, 34.3, 2], [17.4, 24.3, 1], [18.2, 22.2, 1], [25.0, 33.1, 2], [25.7, 30.7, 2], [30.2, 47.4, 2], [305.0, 435.9, 4], [422.5, 601.9, 2]], "BEB_cross_section_Å²": {"8 eV": 0.188, "10 eV": 0.563, "12 eV": 1.04, "15 eV": 2.17, "20 eV": 4.9, "30 eV": 8.7, "50 eV": 11.7, "70 eV": 12.1, "100 eV": 11.6, "200 eV": 9.02, "500 eV": 5.19, "1000 eV": 3.12}, "its_peak": {"eV": 69, "Å²": 12.1}, "BEB_rate_coefficient_for_Maxwellian_electrons_m³_per_s": {"kT = 2 eV": {"value": 6.9e-16, "with_the_methods'_highest_and_lowest_ionisation_energies": [6.9e-16, 7.2e-16]}, "kT = 3 eV": {"value": 3.8e-15, "with_the_methods'_highest_and_lowest_ionisation_energies": [3.8e-15, 3.9e-15]}, "kT = 5 eV": {"value": 2e-14, "with_the_methods'_highest_and_lowest_ionisation_energies": [2e-14, 2e-14]}, "kT = 10 eV": {"value": 9.1e-14, "with_the_methods'_highest_and_lowest_ionisation_energies": [9.1e-14, 9.1e-14]}}, "on_G₀W₀'s_levels": {"G₀W₀_levels_[binding_eV,kinetic_eV,electrons,make-up]": [[7.2, 24.8, 1, "48% Ge 4p"], [9.8, 36.8, 1, "80% N 2p"], [10.5, 27.3, 1, "67% C 2p, 21% Ge 4p"], [10.6, 36.6, 1, "74% N 2p"], [10.9, 27.9, 1, "67% C 2p"], [11.9, 34.7, 1, "37% N 2p, 30% C 2p"], [12.3, 35.4, 1, "40% N 2p, 27% C 2p"], [14.0, 26.8, 4, "58% C 2p, 38% H 1s"], [14.4, 24.6, 4, "57% C 2p, 34% H 1s"], [16.2, 24.0, 1, "31% N 2p, 28% Ge 4s"], [16.2, 35.0, 2, "62% N 2p, 32% H 1s"], [16.6, 22.8, 1, "32% Ge 4s, 27% N 2p"], [22.1, 34.0, 2, "52% C 2s, 38% H 1s"], [22.6, 31.2, 2, "49% C 2s, 36% H 1s"], [26.2, 47.8, 2, "60% N 2s, 27% H 1s"], [279.1, 435.5, 4, "99% C 1s", "DFT's"], [391.4, 601.4, 2, "100% N 1s", "DFT's"]], "BEB_cross_section_Å²": {"8 eV": 0.127, "10 eV": 0.475, "12 eV": 1.13, "15 eV": 2.59, "20 eV": 5.7, "30 eV": 9.89, "50 eV": 13.0, "70 eV": 13.4, "100 eV": 12.8, "200 eV": 9.81, "500 eV": 5.62, "1000 eV": 3.37}, "its_peak": {"eV": 67, "Å²": 13.4}, "BEB_rate_coefficient_for_Maxwellian_electrons_m³_per_s": {"kT = 2 eV": 6.9e-16, "kT = 3 eV": 4.1e-15, "kT = 5 eV": 2.2e-14, "kT = 10 eV": 1e-13}, "agreement": "Its first level, at 7.24 eV, is 3% above ωB97M-V's vertical ionisation energy. Its peak is 10% above that on Hartree–Fock's levels, and its rate at kT = 3 eV is 8% above theirs."}, "in_ωB97M-V": {"dipole_moment_D": 0.39, "mean_polarisability_Å³": 10.9}, "atoms_in_ωB97X-D3(BJ)_Å": "Ge 0.000 0.000 0.000; C 0.532 -0.242 1.877; H 0.733 0.739 2.316; H -0.266 -0.729 2.440; H 1.433 -0.853 1.952; C -1.525 1.233 -0.137; H -1.267 2.170 0.364; H -1.764 1.445 -1.181; H -2.407 0.804 0.340; N 1.419 0.886 -0.795; H 1.267 1.191 -1.747; H 2.313 0.417 -0.743", "run_times": ["ωB97X-D3(BJ) relaxations of a neutral species, with its vibrations, and its single points in four functionals and with spin–orbit coupling, and its ions at that structure, its Hartree–Fock orbitals and its dipole in small fields, in PySCF (12 atoms): 952 s on 4 vCPUs (AMD EPYC).", "ωB97X-D3(BJ) single points of a neutral and its cation, with the neutral's Hartree–Fock orbitals and G0W0 levels, in PySCF (12 atoms): 63 s on 4 vCPUs (Intel Xeon)."]}